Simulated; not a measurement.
{"formula": "CuGaSnS4", "space_group": "I-4", "property": "infrared spectrum", "method": {"name": "r²SCAN, from the harmonic vibrations at Γ and the Born charges", "program": "dft", "known_error": "In our tests of r²SCAN on 200 measured infrared and Raman lines of 41 crystals, half of the frequencies were within 1.6% and nine in ten within 7%, soft ones worst, but no intensity was compared with a measurement."}, "notes": ["By symmetry, the optical modes are 3A, seen in Raman spectra alone; and 5B + 5E, seen in both Raman and infrared spectra.", "Only a few kinds of bond are examined in naming a mode's motion, so it may also stretch others.", "The lines are at their harmonic, transverse frequencies. Stability away from Γ wasn't calculated. Intensities are areas, averaged over directions and for a mole of the formula as it's written. A relative one has the largest as 100, and is null where symmetry forbids the line. Brackets give the direction of the field that is absorbed. Only the main shares of the kinetic energy are given.", "The values leave out spin–orbit coupling.", "The remaining notes are on the crystal's structure and ground state.", "r²SCAN puts Cu's and Ag's filled d levels too high, so such a compound's gap is typically 0.6 to 1.1 eV too narrow, and can close."], "values": {"infrared_active_lines": 10, "strongest_line_cm-1": 322, "its_intensity_km_per_mol": 827, "total_intensity_km_per_mol": 1783, "highest_polar_longitudinal_frequency_cm-1": 375, "lines": [{"frequency_cm-1": 90, "symmetry": "E (⊥ c)", "relative_intensity": 1, "raman_active": true, "kinetic_energy": "Cu 54%, S 30%"}, {"frequency_cm-1": 95, "symmetry": "B (∥ c)", "relative_intensity": 2, "raman_active": true, "kinetic_energy": "Cu 57%, Sn 29%"}, {"frequency_cm-1": 115, "symmetry": "E (⊥ c)", "relative_intensity": 2, "raman_active": true, "kinetic_energy": "Sn 43%, Ga 28%, S 21%"}, {"frequency_cm-1": 163, "symmetry": "B (∥ c)", "relative_intensity": 7, "raman_active": true, "kinetic_energy": "Ga 58%, S 30%"}, {"frequency_cm-1": 208, "symmetry": "B (∥ c)", "relative_intensity": 16, "raman_active": true, "kinetic_energy": "S 60%, Cu 26%", "motion": "stretches Cu–S"}, {"frequency_cm-1": 214, "symmetry": "A", "relative_intensity": null, "raman_active": true, "kinetic_energy": "S 100%"}, {"frequency_cm-1": 215, "symmetry": "E (⊥ c)", "relative_intensity": 12, "raman_active": true, "kinetic_energy": "S 66%, Cu 21%", "motion": "stretches Cu–S"}, {"frequency_cm-1": 301, "symmetry": "A", "relative_intensity": null, "raman_active": true, "kinetic_energy": "S 100%"}, {"frequency_cm-1": 322, "symmetry": "E (⊥ c)", "relative_intensity": 100, "raman_active": true, "kinetic_energy": "S 69%, Sn 17%"}, {"frequency_cm-1": 324, "symmetry": "B (∥ c)", "relative_intensity": 34, "raman_active": true, "kinetic_energy": "S 80%, Ga 20%", "motion": "stretches Ga–S"}, {"frequency_cm-1": 345, "symmetry": "A", "relative_intensity": null, "raman_active": true, "kinetic_energy": "S 100%"}, {"frequency_cm-1": 348, "symmetry": "E (⊥ c)", "relative_intensity": 19, "raman_active": true, "kinetic_energy": "S 80%, Ga 16%", "motion": "stretches Ga–S"}, {"frequency_cm-1": 351, "symmetry": "B (∥ c)", "relative_intensity": 23, "raman_active": true, "kinetic_energy": "S 85%, Sn 15%"}]}, "structure": {"cell": {"a": 5.425, "c": 10.465}, "sites": [["Cu", "2a", 0, 0, 0], ["Ga", "2c", 0, 0.5, 0.25], ["Sn", "2b", 0, 0, 0.5], ["S", "8g", 0.2387, 0.2416, 0.8676]], "relaxed_in": "r²SCAN", "starting_structure": "a calculated one, made by putting other elements into a structure from the Materials Project or the Crystallography Open Database and relaxing it with the learned potential PET-OMat"}, "ground_state": {"method": "r²SCAN", "program": "dft", "energy_above_hull_meV_per_atom": 32, "magnetic_order": "none"}, "notes_on_the_results": {"notes": ["The Born charges, as means over directions and each element's atoms, are 0.64 for Cu, 2.71 for Ga, 3.23 for Sn and −1.65 for S. A line's dipole needn't follow from the mean Born charges, since their principal values run from −2.62 to −0.97 for S."]}, "run_times": {"this_property": ["r²SCAN DFPT Γ-point phonons, permittivity and Born charges with their ground state (7 atoms, 128 k-points, further k-points of its own for the field's response): 60 s on 4 vCPUs (AMD EPYC)."]}}